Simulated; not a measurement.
{"material": "amorphous SiO₂/largely crystalline HfO₂ with an oxide layer of 75% Li and 25% W", "family": "dipole layers between amorphous silica and largely crystalline hafnia", "design": {"dopant": "Li", "codopant": "W", "share": 25}, "added_cations_1e14_per_cm2": {"Li": 5.44, "W": 1.81}, "method": "Learned potentials made this structure. NEP89 quenched the two films, and PET-MAD relaxed them, and then, with every mass set to 25 u, melted the middle of the stack at 5000 K, held it at 3200 K for 4.5 ps, cooled it to 1400 K in 9 ps and then to 100 K, and relaxed it. r²SCAN at 500 eV (PAW, Γ point, dipole correction) then relaxed it for up to 12 steps, towards 0.12 eV/Å. Atoms tagged 0 stayed where the potentials put them, and those tagged 2 moved as one body. The undoped stacks' and crystalline oxides' values were calculated beforehand in the DFT code, with the same PAW files. A threshold shift is the vacuum step of a blank, which is the same stack with a layer of HfO₂, less this stack's.", "check_against_measurements": "This method missed its check: for six elements, differences between mean shifts were 0.32 V off, where 0.25 was allowed and predicting no change gives 0.44. That supports a large change's direction, and not its size. The other quantities are unchecked. No measured shift was compared for Li. No measured shift was compared for W.", "limits": "There is no silicon channel, gate metal or fixed charge, and the layer was put at the interface by hand. The potentials have no explicit long-range electrostatics. PET-MAD's energies favour large dipoles more than r²SCAN's do, so it probably exaggerates differences between layers. The slab's free faces can set its gap. The melt's height is fixed by an assumed volume for each oxide, which the added thickness mostly repeats.", "note": "This is one small glass. Its step scatters from glass to glass by 0.6 to 1.2 V, depending on the layer, so only the mean of many is a prediction. A state's shares are as the DFT code divides it among the atoms, and another division would give other shares.", "zero_of_the_shifts": "The blank only adds HfO₂ to HfO₂, which should shift nothing, yet its vacuum step lies 0.26 ± 0.05 V from that of the stack with no layer, for an unknown cause. So the zero of these shifts is unsure by about that much, and those from the blank were mostly more negative than the measured ones.", "threshold_shift_of_all_cells_V": {"mean": -0.741, "standard_error": 0.079, "cells": 127, "mean_from_the_stack_with_no_layer": -0.474}, "r2SCAN": {"vacuum_step_hafnia_less_silica_eV": -1.065, "slab_gap_eV": 2.827, "highest_filled_state_shares": {"Si": 0.06, "O": 0.93, "Hf": 0.0, "Li": 0.01, "W": 0.0}, "lowest_empty_state_shares": {"Si": 0.01, "O": 0.39, "Hf": 0.07, "Li": 0.0, "W": 0.52}, "threshold_shift_V": -0.308, "largest_force_left_eV_per_angstrom": 0.086, "dopants": {"Li": {"effective_coordination_number": 2.63, "oxygen_bond_angstrom": 1.902, "share_of_its_oxygens_on_Si": 0.67, "share_of_its_oxygens_on_Hf": 0.2}, "W": {"effective_coordination_number": 3.84, "oxygen_bond_angstrom": 1.804, "share_of_its_oxygens_on_Si": 0.11, "share_of_its_oxygens_on_Hf": 0.56}}, "Si_O_Si_bridges": 43, "oxygens_on_one_Si": 10, "O_O_bonds": 0}, "structure_from_the_learned_potentials": {"cell_angstrom": [10.5, 10.5, 28.0], "elements": "Si Si Si O Si O Si O O O O Si Si Si Si O O Si O Si Si O O Si O Si O O Si O O Si O Si O Si Si O Si Si Si O O O O O O O O Si O O O O Si O O O O O O O O O O O O O O O O O O Hf Hf O O O O O O O O O Hf O O O O O O O O Hf O O O Hf O Hf O O Hf O Hf Hf Hf O O O Hf O O Hf Hf O O Hf O O Hf Hf O O O Hf Hf O O Hf Hf O Hf O O O O Hf Hf O O Hf O O O Li O Li Li Li O O O W O O O Li W O Li", "tags": "10111100011101110101110110100110100001000111000001010100100100000101011121111211211122212221211122121122112222222211222211212111121121211212122111111111111111111", "positions_angstrom": [[1.644, 10.367, 14.964], [4.583, 10.281, 6.063], [6.034, 6.847, 11.17], [0.761, 0.498, 10.954], [9.4, 10.278, 13.773], [8.426, 4.162, 10.037], [7.96, 3.932, 8.449], [3.571, 0.845, 5.305], [2.392, 4.998, 7.567], [4.16, 1.671, 11.428], [4.534, 6.703, 11.75], [8.516, 8.138, 11.929], [2.43, 1.911, 5.822], [4.793, 2.787, 10.558], [3.414, 5.668, 11.065], [2.781, 0.429, 9.452], [4.439, 0.126, 7.666], [9.301, 2.69, 13.276], [9.932, 1.533, 7.321], [7.432, 4.065, 11.381], [10.421, 1.767, 10.472], [6.582, 7.743, 15.839], [4.771, 2.489, 8.844], [1.823, 9.951, 10.342], [5.896, 6.9, 9.572], [3.667, 1.329, 8.468], [2.161, 5.657, 12.009], [2.744, 3.464, 5.394], [8.448, 7.494, 6.62], [8.963, 9.646, 12.336], [10.312, 3.429, 14.326], [3.612, 7.319, 6.35], [8.741, 7.158, 13.182], [7.721, 10.218, 5.882], [0.664, 5.128, 5.701], [2.115, 6.365, 8.399], [6.062, 6.389, 8.089], [3.095, 3.106, 14.113], [2.249, 4.91, 5.942], [8.604, 1.15, 8.175], [9.87, 1.815, 5.718], [3.127, 6.386, 9.618], [3.116, 0.228, 14.297], [9.331, 7.662, 10.577], [9.361, 3.34, 5.38], [0.924, 1.578, 5.253], [7.606, 2.42, 7.99], [9.434, 7.773, 7.898], [8.337, 8.736, 5.58], [10.285, 7.775, 9.274], [4.711, 6.505, 7.228], [4.111, 4.265, 10.686], [7.852, 10.403, 7.494], [6.376, 2.99, 10.874], [9.651, 4.77, 6.124], [9.295, 4.494, 7.696], [0.618, 6.342, 9.064], [6.132, 10.405, 5.536], [3.072, 6.178, 5.294], [8.063, 3.658, 12.822], [4.128, 8.732, 5.764], [7.008, 7.414, 7.314], [8.808, 6.131, 5.79], [6.715, 4.896, 8.078], [2.352, 7.602, 7.36], [8.786, 1.286, 13.911], [8.712, 0.802, 5.138], [0.882, 8.943, 9.39], [2.51, 1.845, 7.449], [9.094, 1.087, 9.702], [6.902, 8.13, 11.62], [0.6, 2.936, 9.641], [8.522, 1.706, 22.788], [3.128, 7.122, 18.722], [8.341, 10.425, 18.685], [1.916, 8.924, 18.779], [6.955, 0.003, 17.098], [8.492, 3.457, 20.834], [4.361, 10.438, 17.138], [9.966, 10.45, 17.339], [0.838, 8.692, 22.862], [4.481, 8.718, 19.185], [3.769, 5.195, 19.005], [9.609, 5.179, 19.184], [4.646, 5.194, 21.318], [8.526, 8.699, 22.798], [8.489, 10.446, 20.842], [8.974, 9.285, 14.956], [5.766, 3.448, 21.022], [3.276, 1.699, 22.8], [8.495, 6.956, 20.833], [4.455, 1.752, 19.161], [0.522, 6.951, 21.033], [0.325, 1.833, 17.588], [9.371, 3.17, 17.082], [7.092, 5.368, 18.687], [3.278, 8.69, 22.788], [7.236, 6.948, 22.414], [3.226, 7.6, 14.26], [9.902, 5.203, 21.32], [8.587, 5.367, 15.469], [1.667, 6.772, 17.38], [7.231, 3.452, 22.414], [3.243, 6.928, 20.84], [8.39, 6.797, 18.78], [3.21, 10.476, 18.783], [9.902, 8.698, 21.331], [3.237, 10.451, 20.844], [3.238, 3.439, 20.834], [3.276, 5.186, 22.794], [9.903, 1.7, 21.326], [0.835, 1.7, 22.857], [0.833, 5.2, 22.852], [7.234, 10.45, 22.422], [5.743, 8.82, 17.276], [9.399, 7.28, 16.98], [0.514, 3.45, 21.036], [1.987, 10.446, 22.432], [6.087, 8.696, 22.846], [0.516, 10.447, 21.048], [8.076, 3.581, 18.665], [2.97, 3.373, 18.613], [6.081, 5.199, 22.844], [7.185, 1.666, 18.972], [8.523, 5.207, 22.785], [8.353, 7.383, 15.138], [5.788, 1.662, 17.445], [1.684, 1.194, 15.985], [7.185, 8.546, 18.663], [1.986, 6.942, 22.425], [0.386, 8.571, 17.48], [0.523, 10.468, 13.834], [4.646, 1.7, 21.324], [9.693, 8.674, 19.217], [6.084, 1.705, 22.847], [1.9, 1.527, 18.825], [9.675, 1.674, 19.23], [4.654, 8.694, 21.322], [10.326, 4.592, 15.918], [5.761, 10.449, 21.038], [6.694, 3.342, 17.118], [1.986, 3.446, 22.423], [5.768, 6.944, 21.024], [1.354, 3.703, 17.44], [3.971, 5.278, 15.541], [10.426, 4.622, 10.062], [10.04, 2.471, 11.884], [1.827, 4.527, 13.411], [2.789, 7.687, 12.443], [6.898, 4.442, 15.686], [3.822, 2.675, 16.905], [1.297, 5.705, 15.066], [1.506, 9.052, 15.862], [3.598, 1.876, 15.193], [5.351, 1.706, 15.158], [4.058, 7.522, 16.973], [2.628, 9.212, 11.469], [3.619, 0.163, 12.234], [2.883, 6.598, 15.627], [6.844, 5.531, 11.624], [1.802, 3.314, 8.47]]}, "structure_after_r2SCAN": {"cell_angstrom": [10.5, 10.5, 28.0], "elements": "Si Si Si O Si O Si O O O O Si Si Si Si O O Si O Si Si O O Si O Si O O Si O O Si O Si O Si Si O Si Si Si O O O O O O O O Si O O O O Si O O O O O O O O O O O O O O O O O O Hf Hf O O O O O O O O O Hf O O O O O O O O Hf O O O Hf O Hf O O Hf O Hf Hf Hf O O O Hf O O Hf Hf O O Hf O O Hf Hf O O O Hf Hf O O Hf Hf O Hf O O O O Hf Hf O O Hf O O O Li O Li Li Li O O O W O O O Li W O Li", "tags": "10111100011101110101110110100110100001000111000001010100100100000101011121111211211122212221211122121122112222222211222211212111121121211212122111111111111111111", "positions_angstrom": [[1.556, 10.497, 14.882], [4.583, 10.281, 6.063], [5.997, 6.883, 11.152], [0.758, 0.532, 10.954], [9.31, 10.378, 13.735], [8.419, 4.182, 10.031], [7.96, 3.932, 8.449], [3.571, 0.845, 5.305], [2.392, 4.998, 7.567], [4.178, 1.655, 11.415], [4.507, 6.7, 11.747], [8.462, 8.231, 11.888], [2.43, 1.911, 5.822], [4.779, 2.79, 10.55], [3.391, 5.665, 11.058], [2.766, 0.454, 9.448], [4.439, 0.126, 7.666], [9.251, 2.764, 13.271], [9.932, 1.533, 7.321], [7.406, 4.113, 11.358], [10.399, 1.789, 10.482], [6.478, 7.878, 15.768], [4.771, 2.489, 8.844], [1.805, 9.982, 10.33], [5.864, 6.923, 9.558], [3.667, 1.329, 8.468], [2.113, 5.695, 11.971], [2.744, 3.464, 5.394], [8.448, 7.494, 6.62], [8.856, 9.754, 12.3], [10.248, 3.545, 14.304], [3.612, 7.319, 6.35], [8.706, 7.262, 13.145], [7.721, 10.218, 5.882], [0.664, 5.128, 5.701], [2.115, 6.365, 8.399], [6.062, 6.389, 8.089], [2.994, 3.212, 14.024], [2.249, 4.91, 5.942], [8.604, 1.15, 8.175], [9.87, 1.815, 5.718], [3.136, 6.377, 9.606], [3.026, 0.336, 14.218], [9.302, 7.74, 10.56], [9.361, 3.34, 5.38], [0.924, 1.578, 5.253], [7.606, 2.42, 7.99], [9.434, 7.773, 7.898], [8.337, 8.736, 5.58], [10.281, 7.808, 9.268], [4.711, 6.505, 7.228], [4.066, 4.252, 10.689], [7.852, 10.403, 7.494], [6.354, 3.037, 10.857], [9.651, 4.77, 6.124], [9.295, 4.494, 7.696], [0.623, 6.373, 9.085], [6.132, 10.405, 5.536], [3.072, 6.178, 5.294], [8.031, 3.728, 12.798], [4.128, 8.732, 5.764], [7.008, 7.414, 7.314], [8.808, 6.131, 5.79], [6.715, 4.896, 8.078], [2.352, 7.602, 7.36], [8.705, 1.382, 13.925], [8.712, 0.802, 5.138], [0.862, 8.989, 9.368], [2.51, 1.845, 7.449], [9.086, 1.098, 9.707], [6.846, 8.188, 11.584], [0.569, 2.966, 9.653], [8.384, 1.871, 22.691], [3.014, 7.283, 18.627], [8.232, 10.581, 18.581], [1.803, 9.089, 18.679], [6.854, 0.151, 17.011], [8.354, 3.622, 20.736], [4.244, 10.599, 17.028], [9.861, 10.604, 17.252], [0.7, 8.857, 22.764], [4.365, 8.891, 19.084], [3.655, 5.353, 18.914], [9.489, 5.344, 19.084], [4.509, 5.36, 21.22], [8.388, 8.864, 22.7], [8.351, 10.611, 20.744], [8.901, 9.388, 14.925], [5.628, 3.613, 20.924], [3.138, 1.864, 22.702], [8.357, 7.122, 20.735], [4.34, 1.906, 19.061], [0.384, 7.116, 20.935], [0.219, 1.986, 17.492], [9.262, 3.328, 17.01], [6.974, 5.527, 18.579], [3.14, 8.855, 22.691], [7.098, 7.113, 22.317], [3.142, 7.744, 14.181], [9.764, 5.368, 21.222], [8.453, 5.486, 15.413], [1.56, 6.919, 17.3], [7.093, 3.617, 22.317], [3.105, 7.093, 20.742], [8.266, 6.955, 18.685], [3.096, 10.64, 18.682], [9.764, 8.863, 21.233], [3.099, 10.616, 20.746], [3.1, 3.604, 20.737], [3.138, 5.351, 22.697], [9.765, 1.865, 21.229], [0.698, 1.866, 22.759], [0.695, 5.366, 22.754], [7.096, 10.615, 22.325], [5.629, 8.974, 17.18], [9.315, 7.396, 16.894], [0.376, 3.615, 20.938], [1.849, 10.611, 22.334], [5.949, 8.861, 22.748], [0.378, 10.613, 20.951], [7.964, 3.739, 18.569], [2.868, 3.527, 18.503], [5.943, 5.364, 22.746], [7.069, 1.821, 18.877], [8.385, 5.372, 22.687], [8.248, 7.501, 15.08], [5.693, 1.818, 17.35], [1.583, 1.322, 15.899], [7.062, 8.694, 18.566], [1.848, 7.107, 22.327], [0.278, 8.722, 17.385], [0.43, 10.578, 13.755], [4.508, 1.865, 21.226], [9.571, 8.829, 19.116], [5.946, 1.87, 22.75], [1.787, 1.692, 18.727], [9.557, 1.836, 19.13], [4.516, 8.859, 21.224], [10.212, 4.758, 15.862], [5.624, 10.614, 20.94], [6.574, 3.502, 17.029], [1.848, 3.611, 22.325], [5.63, 7.11, 20.926], [1.247, 3.861, 17.349], [3.883, 5.425, 15.428], [10.403, 4.653, 10.048], [10.003, 2.479, 11.897], [1.695, 4.607, 13.383], [2.696, 7.694, 12.377], [6.679, 4.709, 15.662], [3.709, 2.815, 16.796], [1.195, 5.857, 14.989], [1.413, 9.18, 15.78], [3.519, 1.987, 15.1], [5.271, 1.841, 15.04], [3.955, 7.659, 16.885], [2.62, 9.226, 11.437], [3.648, 0.133, 12.21], [2.785, 6.738, 15.538], [6.836, 5.584, 11.592], [1.796, 3.311, 8.486]]}, "run_times": ["melt and quench of 2 cells with the learned potential PET-MAD, 64 runs (161 atoms): 2,930 to 5,419 s each on 4 vCPUs (AMD EPYC, Intel Xeon).", "r²SCAN relaxation, 127 runs (161 atoms): 95 to 744 s each on 16 vCPUs (AMD EPYC, Intel Xeon).", "HSE06 single point, 4 runs (161 atoms): 447 to 603 s each on 16 vCPUs (AMD EPYC, Intel Xeon)."]}